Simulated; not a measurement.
{"formula": "C8H34Co4N4O18P6", "space_group": "P-1", "property": "magnetic ground state among collinear orders", "method": {"name": "r²SCAN+rVV10", "program": "dft", "known_error": "On insulators without a U in our tests, it told rightly whether a magnet has a net moment or is an antiferromagnet in 124 of 135, missed measured ordered moments by 0.4 μB on average, and gave an order to 9 of 22 that really have none. Its competing phases and elements may have used any of our builds. Put on one zero, their energies agreed within 0.13 meV per atom in nine of ten, but about one magnetic run in fifty ended in another state."}, "notes": ["The moments are spins alone, and a site's is that within a sphere whose radius is about 0.4 of its atom's shortest bond.", "A label such as Co1 counts that element's sites, in the structure's order.", "Without a U, the gap in r²SCAN+rVV10 of a compound with moments on an open d shell can be several times too narrow."], "caution": "Some of these results are doubtful; see the notes after them.", "values": {"magnetic_order": "antiferromagnetic", "kind_of_order_is_decided_in_this_method": false, "net_moment_μB_per_formula_unit": 0.0, "site_moments_μB": {"Co1": [2.45, -2.45], "Co2": [2.46, -2.46], "O2": [0.04, -0.04], "O3": [0.04, -0.04], "O4": [0.04, -0.04], "O5": [0.05, -0.05], "O6": [0.04, -0.04], "O7": [0.03, -0.03], "O8": [0.04, -0.04], "O9": [0.04, -0.04]}, "list_of_orders": [{"order": "the ground state's order (spins opposed in all of the Co1–Co1 pairs at 3.88 Å, none of the Co1–Co2 pairs at 4.11 Å, all of the Co2–Co2 pairs at 4.39 Å and all at 6.93 Å)", "energy_meV_per_magnetic_atom": -0.8}, {"order": "spins opposed in all of the Co1–Co1 pairs at 3.88 Å, none of the Co1–Co2 pairs at 4.11 Å, all of the Co2–Co2 pairs at 4.39 Å and none at 6.93 Å", "energy_meV_per_magnetic_atom": -0.8}, {"order": "spins opposed in all of the Co1–Co1 pairs at 3.88 Å, all of the Co1–Co2 pairs at 4.11 Å, half of the Co2–Co2 pairs at 4.39 Å and none at 6.93 Å", "energy_meV_per_magnetic_atom": -0.8}, {"order": "parallel spins", "energy_meV_per_magnetic_atom": 0}]}, "structure": {"cell": {"a": 7.608, "b": 8.712, "c": 11.851, "alpha": 75.55, "beta": 78.46, "gamma": 69.29}, "sites": [["N", "2i", 0.0527, 0.2241, 0.1778], ["N", "2i", 0.325, 0.013, 0.4637], ["H", "2i", 0.0228, 0.2363, 0.2658], ["H", "2i", 0.0263, 0.9935, 0.7764], ["H", "2i", 0.0591, 0.6279, 0.4452], ["H", "2i", 0.0788, 0.6808, 0.9764], ["H", "2i", 0.1124, 0.03, 0.0852], ["H", "2i", 0.123, 0.5328, 0.8849], ["H", "2i", 0.1456, 0.5309, 0.2588], ["H", "2i", 0.1326, 0.2248, 0.8168], ["H", "2i", 0.17, 0.2611, 0.1426], ["H", "2i", 0.1816, 0.0826, 0.4532], ["H", "2i", 0.2224, 0.9712, 0.2153], ["H", "2i", 0.2365, 0.6888, 0.8434], ["H", "2i", 0.2689, 0.8868, 0.6348], ["H", "2i", 0.2956, 0.086, 0.6236], ["H", "2i", 0.3529, 0.9028, 0.4347], ["H", "2i", 0.3905, 0.236, 0.4233], ["H", "2i", 0.4262, 0.1393, 0.3017], ["Co", "2i", 0.4653, 0.388, 0.6623], ["Co", "2i", 0.4752, 0.7623, 0.9857], ["C", "2i", 0.0934, 0.0452, 0.1756], ["C", "2i", 0.1075, 0.6615, 0.8865], ["C", "2i", 0.3505, 0.9699, 0.5901], ["C", "2i", 0.4431, 0.1165, 0.394], ["P", "2i", 0.1554, 0.6514, 0.5262], ["P", "2i", 0.3198, 0.5141, 0.1866], ["P", "2i", 0.3131, 0.1352, 0.8524], ["O", "2i", 0.0195, 0.7931, 0.585], ["O", "2i", 0.2144, 0.4849, 0.6125], ["O", "2i", 0.2975, 0.6844, 0.1059], ["O", "2i", 0.3277, 0.6994, 0.456], ["O", "2i", 0.3209, 0.205, 0.9568], ["O", "2i", 0.3221, 0.9522, 0.8835], ["O", "2i", 0.3435, 0.3753, 0.1219], ["O", "2i", 0.475, 0.4633, 0.2659], ["O", "2i", 0.4599, 0.1659, 0.7478]], "relaxed_in": "r²SCAN+rVV10", "starting_structure": "a measured one from the Crystallography Open Database"}, "ground_state": {"method": "r²SCAN+rVV10", "program": "dft", "energy_above_hull_meV_per_atom": 114}, "notes_on_the_results": {"notes": ["The formula unit of a net moment is C4H17Co2N2O9P3.", "By their coarse meshes of k-points, the list's energies can be several meV off.", "The lowest orders that were compared lie within 1 meV per magnetic atom of each other, so in this method the crystal would order only below about 10 K, if at all, unless other pairs of spins couple more strongly.", "The magnetic order is undecided, since the lowest states are too close to rank with confidence. One of them has a net moment of 3.0 μB per formula unit, and the values are for another. Spins are opposed in all of the Co1–Co1 pairs at 3.88 Å and in none of the Co1–Co2 pairs at 4.11 Å. The spins form alternating (110) layers, 2.5 to 3.9 Å apart.", "This is the lowest state found from 35 collinear starts. The list's distances and energies, per Co, are from rougher runs with fewer k-points, on the structure relaxed from parallel spins. With the full k-points, and relaxed only where that promised a gain, this state lies 0.8 meV per Co below parallel spins. Relaxing this order promised next to no gain, so its structure is the one to which the parallel start relaxed. The gap depends on the order: in r²SCAN+rVV10 and on the same k-points, another state, with a net moment of 3.0 μB per formula unit, has a gap that is 0.09 eV narrower. The list leaves out further states, from −0.7 up."]}}